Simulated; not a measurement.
{"formula": "Ta3Nb3Pd2", "space_group": "C2/m", "property": "relaxed structure and formation energy", "method": {"name": "r²SCAN", "program": "dft", "known_error": "On alloys and other crystals with few anions or none in our tests, it missed measured formation enthalpies by 0.05 eV per atom and volumes by 1.5% on average. Its competing phases and elements may have used any of our builds. Put on one zero, their energies agreed within 0.13 meV per atom in nine of ten, but about one magnetic run in fifty ended in another state."}, "notes": ["A learned potential took the relaxation's first steps, and DFT finished it. No distortion of lower symmetry was looked for, except any that an order of spins or orbitals brings, so the crystal may be unstable against one.", "The values with spin–orbit coupling rest on a further run, with no atom moved. All the others leave it out.", "The hull is built from a list of measured and predicted phases of these elements, in the same method. Most of those were relaxed by a learned potential and then loosely by DFT, which in a few left the potential's cell as it was.", "In our tests the cohesive energies of 22 transition metals missed by 0.4 eV per atom on average, and a compound carries its elements' errors in proportion.", "The states at the Fermi level are averaged over about 0.1 eV.", "A label such as Ta1 counts that element's sites, in the structure's order.", "The formation energy is relative to bcc Ta, bcc Nb and fcc Pd (ferromagnetic in r²SCAN, unlike the real metal; the moments lower that metal by about 10 meV per Pd atom).", "Our list of phases has no other structure of this formula, so none was compared."], "structure": {"cell": {"a": 13.403, "b": 4.661, "c": 4.717, "beta": 110.49}, "sites": [["Ta", "2a", 0, 0, 0], ["Ta", "4i", 0.1239, 0, 0.614], ["Nb", "2d", 0, 0.5, 0.5], ["Nb", "4i", 0.3772, 0, 0.8653], ["Pd", "4i", 0.25, 0, 0.2158]], "relaxed_in": "r²SCAN", "before_relaxation": {"source": "a calculated one from the Alexandria database", "space_group": "C2/m", "cell": {"a": 13.48, "b": 4.697, "c": 4.743, "beta": 110.53}, "sites": [["Ta", "2a", 0, 0, 0], ["Ta", "4i", 0.1237, 0, 0.6146], ["Nb", "2d", 0, 0.5, 0.5], ["Nb", "4i", 0.3773, 0, 0.8668], ["Pd", "4i", 0.2499, 0, 0.2194]]}}, "values": {"formation_energy_eV_per_atom": -0.119, "energy_above_hull_meV_per_atom": 89, "cohesive_energy_eV_per_atom": 6.54, "band_gap_eV": 0.0, "states_at_fermi_level_per_eV_per_atom": 0.86, "unenhanced_sommerfeld_coefficient_mJ_per_K2_per_mol_of_atoms": 2.03, "density_g_per_cm3": 12.44, "volume_Å3_per_atom": 17.25, "magnetic_order": "none", "formation_energy_with_spin_orbit_eV_per_atom": -0.12, "band_gap_with_spin_orbit_eV": 0.0, "states_at_fermi_level_with_spin_orbit_per_eV_per_atom": 0.87, "dimensions_of_bonding": 3, "is_polar": false, "nearest_neighbours_Å": {"Ta–Pd": 2.75, "Nb–Pd": 2.76, "Nb–Nb": 2.77, "Ta–Ta": 2.79}, "neighbours": {"Ta1": "4 Ta (2 at 2.79 and 2 at 2.86 Å), 8 Nb (4 at 2.80 and 4 at 3.32 Å) and 2 Pd at 3.14 Å", "Ta2": "4 Pd (1 at 2.75, 2 at 2.83 and 1 at 2.93 Å), 3 Ta (1 at 2.79, 1 at 2.86 and 1 at 3.11 Å) and 7 Nb (2 at 2.80 and 5 at 3.18 to 3.39 Å)", "Nb1": "4 Nb (2 at 2.77 and 2 at 2.87 Å), 8 Ta (4 at 2.80 and 4 at 3.32 Å) and 2 Pd at 3.14 Å", "Nb2": "4 Pd (1 at 2.76, 2 at 2.83 and 1 at 2.94 Å), 3 Nb (1 at 2.77, 1 at 2.87 and 1 at 3.09 Å) and 7 Ta (2 at 2.80 and 5 at 3.18 to 3.39 Å)", "Pd": "5 Ta at 2.75 to 3.14 Å, 5 Nb at 2.76 to 3.14 Å and 2 Pd at 3.09 Å"}, "lowest_mixture_of_other_formulas": [{"formula": "TaNbPd", "space_group": "P4/nmm", "share_of_atoms": 0.625, "formation_energy_eV_per_atom": -0.266, "structure_is_from": "Alexandria"}, {"formula": "Ta4Nb4Pd", "space_group": "I4/mmm", "share_of_atoms": 0.375, "formation_energy_eV_per_atom": -0.109, "structure_is_by_analogy": true}], "energy_above_that_mixture_meV_per_atom": 89}, "notes_on_the_results": {"notes": ["No lower state came from starting with parallel or opposed spins."]}, "run_times": {"relaxation_and_ground_state": ["The learned potential PET-MAD, first guess at the structure, which DFT may not use (8 atoms): 13 s on 4 vCPUs (AMD EPYC).", "r²SCAN single point, 18 runs (8 atoms): from 14 s (243 k-points, light settings) to 50 s (243 k-points, spin-polarised, light settings) on 4 vCPUs (Intel Xeon), summing to 8.1 min.", "r²SCAN single point, 5 runs: from 11 s (16 atoms, 120 k-points, spin-polarised, light settings) to 37 s (16 atoms, 128 k-points, spin-polarised, light settings) on 16 vCPUs, summing to 88 s.", "r²SCAN relaxation (8 atoms, 256 k-points, 7 steps): 9 s on 16 vCPUs (AMD EPYC).", "r²SCAN single point with band energies (8 atoms, 378 k-points, bands at 432 k-points): 10 s on 16 vCPUs (AMD EPYC).", "r²SCAN single point with density of states (8 atoms, 144 k-points, 1,152-point k-mesh for the density of states): 6 s on 16 vCPUs (AMD EPYC).", "r²SCAN+SOC single point with density of states (8 atoms, 144 k-points, 1,152-point k-mesh for the density of states): 22 s on 16 vCPUs (AMD EPYC).", "Together these used 69 vCPU-minutes."]}}